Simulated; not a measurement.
{"formula": "LaFe12", "space_group": "I4/mmm", "property": "orbital make-up of the electronic states", "method": {"name": "r²SCAN, with Löwdin's projections of the states", "program": "our DFT code", "known_error": "In our tests on 61 crystals, our DFT code and VASP agreed within 0.05 eV on a centre and 1 point on a share nine times in ten, but another choice of orbitals often changes a share by 10 to 60% of itself, and typically moves a centre by 0.1 eV, or by 0.3 for an early metal's d and 0.7 for a metal's p."}, "notes": ["Our DFT code projects the states on free atoms' orbitals, made orthogonal by Löwdin's method, and our own script averages over energy, so counts and shares are approximate.", "A shell's centre is the mean energy of the middle 80% of its filled states, over all its element's atoms, and its marks are the means around their 10% and 90% points. Its count includes its share of the bonds, so a formally empty shell has one too.", "Energies are from the Fermi level, and states are counted down to −12 eV, or −17 for La 5d. A shell may have gaps between its marks, so its centre is a mean and needn't be a level. Weight in a distant band can pull a mark far out, and the centre too.", "Densities of states are of both spins, and are converged to about 5%, except beside narrow peaks and in dips. Those at the Fermi level are averaged over about 0.1 eV, so beside a steep edge they take in its tail.", "The rest of the states lies in shells that aren't named, such as most elements' outer s, or in no orbital, as between the atoms. Most metals' empty p shells aren't projected on, so their neighbours' counts and shares take in part of that weight.", "The d shell of La is wide enough to take in part of the neighbours' states, so its weight in the filled states and at the Fermi level can be too high.", "The f shell of La is empty in the free atom, so its count is mixed in from other states, and its weight in the filled states and at the Fermi level depends much on the projection.", "The remaining notes are on the crystal's structure and ground state.", "r²SCAN puts the magnetic metals Cr, Fe and Co too low in energy beside many of their compounds, so one that has been made can seem unstable, most of all where that element is among its competing phases.", "r²SCAN can give a metal moments that are too large, or that the real one lacks, and can choose the wrong order."], "values": {"filled_shells": {"La 5d": {"electrons_per_atom": 2.7, "centre_eV": -2.3, "lower_mark_eV": -4.8, "upper_mark_eV": -0.6}, "La 4f": {"electrons_per_atom": 0.2, "centre_eV": -1.42, "lower_mark_eV": -3.5, "upper_mark_eV": -0.1}, "Fe 3d": {"electrons_per_atom": 6.7, "centre_eV": -2.34, "lower_mark_eV": -4.3, "upper_mark_eV": -0.7}}, "states_at_the_fermi_level_per_eV_per_atom": 0.65, "mean_states_per_eV_per_atom_in_ranges_from_the_fermi_level": {"−1.5 to 0 eV": 1.54, "−0.3 to 0 eV": 0.91, "0 to 0.3 eV": 0.49, "0 to 1.5 eV": 0.62}, "shares_at_the_fermi_level_percent": {"Fe 3d": 74, "La 5d": 3, "La 4f": 1, "the rest": 21}, "states_at_the_fermi_level_per_eV_per_atom_of_its_element": {"La 5d": 0.3, "La 4f": 0.12, "Fe 3d": 0.53}}, "structure": {"cell": {"a": 8.645, "c": 4.757}, "sites": [["La", "2a", 0, 0, 0], ["Fe", "8f", 0.25, 0.25, 0.25], ["Fe", "8i", 0.3598, 0, 0], ["Fe", "8j", 0.2619, 0.5, 0]], "relaxed_in": "r²SCAN", "starting_structure": "a guess, made by putting other elements into another crystal's structure, and relaxing or resizing it with learned potentials"}, "ground_state": {"method": "r²SCAN", "program": "our DFT code", "energy_above_hull_meV_per_atom": 84, "magnetic_order": "ferromagnetic"}, "notes_on_the_results": {"notes": ["Within 1.5 eV of the Fermi level the density of states, per eV and atom and averaged over about 0.1 eV, is highest (2.23) at −1.30 eV. Within 1.5 eV of the Fermi level it is lowest (0.45) at +0.15 eV."]}, "run_times": {"this_property": ["Our DFT code, r²SCAN single point with density of states (13 atoms, 9×9×9 k-mesh, 16×16×16 k-mesh for the density of states, spin-polarised): 3.1 min on 16 vCPUs (Intel Xeon)."]}}